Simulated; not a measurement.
{"formula": "InSb2Se", "space_group": "Cm", "property": "relaxed structure and formation energy", "method": {"name": "r²SCAN+rVV10", "program": "dft"}, "notes": ["A learned potential took the relaxation's first steps, and DFT finished it. No distortion of lower symmetry was looked for, except any that an order of spins or orbitals brings, so the crystal may be unstable against one.", "The values with spin–orbit coupling rest on a further run, with no atom moved. All the others leave it out.", "The hull is built from a list of measured and predicted phases of these elements, in the same method. Most of those were relaxed by a learned potential and then loosely by DFT, which in a few left the potential's cell as it was.", "The states at the Fermi level are averaged over about 0.1 eV.", "A label such as In1 counts that element's sites, in the structure's order.", "The formation energy is relative to fcc In, rhombohedral Sb and trigonal Se.", "Our list of phases has no other structure of this formula, so none was compared."], "values": {"formation_energy_eV_per_atom": -0.233, "energy_above_hull_meV_per_atom": 95, "cohesive_energy_eV_per_atom": 2.97, "band_gap_eV": 0.0, "states_at_fermi_level_per_eV_per_atom": 0.24, "unenhanced_sommerfeld_coefficient_mJ_per_K2_per_mol_of_atoms": 0.56, "density_g_per_cm3": 6.34, "volume_Å3_per_atom": 28.62, "magnetic_order": "none", "formation_energy_with_spin_orbit_eV_per_atom": -0.231, "band_gap_with_spin_orbit_eV": 0.0, "states_at_fermi_level_with_spin_orbit_per_eV_per_atom": 0.24, "dimensions_of_bonding": 3, "is_polar": true, "nearest_neighbours_Å": {"Sb–Se": 2.64, "In–Se": 2.73, "Sb–Sb": 2.86}, "neighbours": {"In1": "3 Se (1 at 2.73 and 2 at 2.83 Å) and 3 Sb (1 at 3.12 and 2 at 3.32 Å)", "In2": "4 Se (2 at 2.75 and 2 at 3.49 Å) and 2 Sb at 2.92 and 3.05 Å [InSe₄, all to one side, with angles of 74, 92, 100 and 164°]", "Sb1": "4 Sb (2 at 2.86 and 2 at 3.40 Å) and 2 In at 2.92 and 3.12 Å", "Sb2": "3 Sb (2 at 2.91 and 1 at 2.93 Å) and 3 In (1 at 3.05 and 2 at 3.32 Å)", "Sb3": "3 Sb (2 at 2.86 and 1 at 2.93 Å) and 3 Se (1 at 3.34 and 2 at 3.42 Å)", "Sb4": "2 Se at 2.64 and 3.44 Å and 4 Sb (2 at 2.91 and 2 at 3.40 Å)", "Se1": "2 Sb at 2.64 and 3.34 Å and 4 In (2 at 2.83 and 2 at 3.49 Å)", "Se2": "3 In (1 at 2.73 and 2 at 2.75 Å) and 3 Sb (2 at 3.42 and 1 at 3.44 Å) [SeIn₃ trigonal pyramid]"}, "lowest_mixture_of_other_formulas": [{"formula": "InSe", "space_group": "R3m", "share_of_atoms": 0.5, "formation_energy_eV_per_atom": -0.654, "structure_is_from": "the Materials Project"}, {"formula": "Sb", "share_of_atoms": 0.5}], "energy_above_that_mixture_meV_per_atom": 95}, "structure": {"cell": {"a": 14.335, "b": 4.212, "c": 7.913, "beta": 106.58}, "sites": [["In", "2a", 0, 0, 0], ["In", "2a", 0.2546, 0, 0.7437], ["Sb", "2a", 0.1058, 0, 0.4034], ["Sb", "2a", 0.3578, 0, 0.1379], ["Sb", "2a", 0.4933, 0, 0.4934], ["Sb", "2a", 0.7428, 0, 0.2357], ["Se", "2a", 0.6131, 0, 0.9224], ["Se", "2a", 0.8629, 0, 0.6793]], "relaxed_in": "r²SCAN+rVV10", "before_relaxation": {"source": "a calculated one from the Alexandria database", "space_group": "Cm", "cell": {"a": 14.639, "b": 4.265, "c": 7.931, "beta": 106.54}, "sites": [["In", "2a", 0, 0, 0], ["In", "2a", 0.2532, 0, 0.746], ["Sb", "2a", 0.1019, 0, 0.4046], ["Sb", "2a", 0.3554, 0, 0.1466], ["Sb", "2a", 0.4922, 0, 0.503], ["Sb", "2a", 0.741, 0, 0.2436], ["Se", "2a", 0.6127, 0, 0.9237], ["Se", "2a", 0.8623, 0, 0.676]]}}, "notes_on_the_results": {"notes": ["Through its 3 Se, In1 shares edges with 1 In and 2 Sb, and corners with 6 In (In–Se–In 96 to 166°) and 3 Sb. Through its 4 Se, In2 shares edges with 3 In and 1 Sb, and corners with 4 In (In–Se–In 97 to 166°) and 8 Sb. Through its 3 Se, Sb3 shares edges with 3 In, and corners with 4 In and 5 Sb (Sb–Se–Sb 75 to 167°). Through its 2 Se, Sb4 shares corners with 7 In and 3 Sb (Sb–Se–Sb 75 to 167°).", "No moments survive from a start with parallel spins.", "Its electrons could fill whole bands, but these overlap the next by at least 0.90 eV."], "on_the_method": {"known_error": "On compounds with a large volume per atom in our tests, it missed measured formation enthalpies by 0.06 eV per atom and volumes by 1.7% on average. Its competing phases and elements may have used any of our builds. Put on one zero, their energies agreed within 0.13 meV per atom in nine of ten, but about one magnetic run in fifty ended in another state."}}, "run_times": {"relaxation_and_ground_state": ["The learned potential PET-MAD, first guess at the structure, which DFT may not use (8 atoms): 13 s on 4 vCPUs (Intel Xeon).", "r²SCAN+rVV10 single point, 2 runs (8 atoms): 13 s (144 k-points, light settings) and 18 s (36 k-points, spin-polarised) on 4 vCPUs (AMD EPYC).", "r²SCAN+rVV10 single point, 2 runs (8 atoms): 11 s (144 k-points, spin-polarised, light settings) and 14 s (432 k-points) on 16 vCPUs (AMD EPYC).", "r²SCAN+rVV10 relaxation (8 atoms, 160 k-points, 8 steps): 20 s on 16 vCPUs (AMD EPYC).", "r²SCAN+rVV10 single point with band energies (8 atoms, 200 k-points, bands at 282 k-points): 20 s on 16 vCPUs (AMD EPYC).", "r²SCAN+rVV10 single point with density of states (8 atoms, 96 k-points, 768-point k-mesh for the density of states): 15 s on 16 vCPUs (AMD EPYC).", "r²SCAN+rVV10+SOC single point with density of states (8 atoms, 96 k-points, 768-point k-mesh for the density of states): 41 s on 16 vCPUs (AMD EPYC).", "Together these used 35 vCPU-minutes."]}}